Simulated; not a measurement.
{"formula": "SiC", "space_group": "P3m1", "property": "band gap", "method": {"name": "HSE06, without phonons or spin–orbit coupling, but for the values that name the coupling", "program": "dft", "known_error": "In our tests on 150 semiconductors to which it gave 1 to 4 eV, HSE06 missed the measured gap by 0.3 eV on average, and was up to about 1 eV too narrow in ionic ones."}, "values": {"band_gap_eV": 2.8, "gap_type": "indirect", "valence_top_at": "Γ", "conduction_bottom_at": "M", "least_direct_gap_eV": 4.04, "least_direct_gap_at": "L", "band_gap_with_spin_orbit_eV": 2.8}, "measured": ["Measured on SiC (4H, P63mc): band gap 3.28 eV (300 K).", "Measured on SiC (6H, P63mc): band gap 2.9 eV (300 K, indirect).", "Measured on SiC (hexagonal, P63mc): band gap 2.99 eV (indirect).", "Measured on SiC (cubic, F-43m): smallest direct gap 6.0 eV (300 K).", "Measured on SiC (3C, F-43m): smallest direct gap 6.0 eV (298 K)."], "structure": {"cell": {"a": 3.078, "c": 98.218}, "sites": [["Si", "1a", 0, 0, 0], ["Si", "1a", 0, 0, 0.0513], ["Si", "1a", 0, 0, 0.1026], ["Si", "1a", 0, 0, 0.1539], ["Si", "1a", 0, 0, 0.2565], ["Si", "1a", 0, 0, 0.3078], ["Si", "1a", 0, 0, 0.4103], ["Si", "1a", 0, 0, 0.4616], ["Si", "1a", 0, 0, 0.5129], ["Si", "1a", 0, 0, 0.5898], ["Si", "1a", 0, 0, 0.6923], ["Si", "1a", 0, 0, 0.7437], ["Si", "1a", 0, 0, 0.8462], ["Si", "1a", 0, 0, 0.8975], ["Si", "1b", "1/3", "2/3", 0.0256], ["Si", "1b", "1/3", "2/3", 0.1282], ["Si", "1b", "1/3", "2/3", 0.1796], ["Si", "1b", "1/3", "2/3", 0.2309], ["Si", "1b", "1/3", "2/3", 0.3334], ["Si", "1b", "1/3", "2/3", 0.3847], ["Si", "1b", "1/3", "2/3", 0.4872], ["Si", "1b", "1/3", "2/3", 0.5385], ["Si", "1b", "1/3", "2/3", 0.6411], ["Si", "1b", "1/3", "2/3", 0.718], ["Si", "1b", "1/3", "2/3", 0.7949], ["Si", "1b", "1/3", "2/3", 0.8718], ["Si", "1b", "1/3", "2/3", 0.9487], ["Si", "1c", "2/3", "1/3", 0.0769], ["Si", "1c", "2/3", "1/3", 0.2052], ["Si", "1c", "2/3", "1/3", 0.2821], ["Si", "1c", "2/3", "1/3", 0.359], ["Si", "1c", "2/3", "1/3", 0.4359], ["Si", "1c", "2/3", "1/3", 0.5642], ["Si", "1c", "2/3", "1/3", 0.6154], ["Si", "1c", "2/3", "1/3", 0.6667], ["Si", "1c", "2/3", "1/3", 0.7693], ["Si", "1c", "2/3", "1/3", 0.8206], ["Si", "1c", "2/3", "1/3", 0.9231], ["Si", "1c", "2/3", "1/3", 0.9744], ["C", "1a", 0, 0, 0.0321], ["C", "1a", 0, 0, 0.0834], ["C", "1a", 0, 0, 0.1347], ["C", "1a", 0, 0, 0.2372], ["C", "1a", 0, 0, 0.2885], ["C", "1a", 0, 0, 0.391], ["C", "1a", 0, 0, 0.4423], ["C", "1a", 0, 0, 0.4936], ["C", "1a", 0, 0, 0.5705], ["C", "1a", 0, 0, 0.6731], ["C", "1a", 0, 0, 0.7244], ["C", "1a", 0, 0, 0.8269], ["C", "1a", 0, 0, 0.8782], ["C", "1a", 0, 0, 0.9808], ["C", "1b", "1/3", "2/3", 0.0064], ["C", "1b", "1/3", "2/3", 0.109], ["C", "1b", "1/3", "2/3", 0.1604], ["C", "1b", "1/3", "2/3", 0.2116], ["C", "1b", "1/3", "2/3", 0.3141], ["C", "1b", "1/3", "2/3", 0.3654], ["C", "1b", "1/3", "2/3", 0.4679], ["C", "1b", "1/3", "2/3", 0.5193], ["C", "1b", "1/3", "2/3", 0.6218], ["C", "1b", "1/3", "2/3", 0.6987], ["C", "1b", "1/3", "2/3", 0.7756], ["C", "1b", "1/3", "2/3", 0.8525], ["C", "1b", "1/3", "2/3", 0.9295], ["C", "1c", "2/3", "1/3", 0.0577], ["C", "1c", "2/3", "1/3", 0.1859], ["C", "1c", "2/3", "1/3", 0.2628], ["C", "1c", "2/3", "1/3", 0.3397], ["C", "1c", "2/3", "1/3", 0.4166], ["C", "1c", "2/3", "1/3", 0.5449], ["C", "1c", "2/3", "1/3", 0.5962], ["C", "1c", "2/3", "1/3", 0.6475], ["C", "1c", "2/3", "1/3", 0.75], ["C", "1c", "2/3", "1/3", 0.8013], ["C", "1c", "2/3", "1/3", 0.9039], ["C", "1c", "2/3", "1/3", 0.9552]], "relaxed_in": "r²SCAN", "starting_structure": "a calculated one from the Materials Project"}, "ground_state": {"method": "r²SCAN", "program": "dft", "energy_above_hull_meV_per_atom": 0, "band_gap_eV": 2.27, "magnetic_order": "none"}, "notes_on_the_results": {"notes": ["Spin–orbit coupling doesn't change the gap in r²SCAN on this structure, and so is taken not to change HSE06's."]}, "run_times": {"this_property": ["HSE06 single point with band energies (78 atoms, 36 k-points, bands at 2 k-points): 1.8 min on 32 vCPUs (AMD EPYC).", "r²SCAN+SOC single point with band energies (78 atoms, 64 k-points, with a search for the band edges over many further k-points): 5.1 min on 16 vCPUs (AMD EPYC).", "Together these used 2.3 vCPU-hours.", "Of these, the runs added for a study of the band edges with spin–orbit coupling (methods run: r²SCAN+SOC) used 82 vCPU-minutes.", "A calculation may also rest on runs that weren't added for it."]}}